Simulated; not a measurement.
{"formula": "C12H20Cl2ORuS", "space_group": "P-1", "property": "spin–orbit splittings at the band edges", "method": {"name": "r²SCAN with spin–orbit coupling", "program": "dft", "known_error": "In our tests on 11 semiconductors with no atom heavier than tellurium, r²SCAN's split-off energies were typically 5% under the measured ones (in Carrier and Wei, arXiv:cond-mat/0403409), while its gaps are usually too narrow, and its spin splittings have had only one test against measurement (Sakano et al., arXiv:1205.3005)."}, "notes": ["The bands, and so the gap, were made self-consistent with spin–orbit coupling, with no atom moved.", "The crystal has an inversion, which with time reversal keeps every level twofold, so no band's spins are split.", "Coordinates of k are in the reciprocal axes of the conventional cell.", "The remaining notes are on the crystal's structure and ground state.", "In a crystal of molecules, the gap in r²SCAN+rVV10 was typically 35 to 45% narrower than by G₀W₀ in our tests."], "structure": {"cell": {"a": 7.693, "b": 9.149, "c": 10.727, "alpha": 108.56, "beta": 94.42, "gamma": 97.92}, "sites": [["Ru", "2i", 0.2066, 0.1849, 0.24], ["H", "2i", 0.0656, 0.3795, 0.6406], ["H", "2i", 0.0109, 0.8145, 0.4775], ["H", "2i", 0.0685, 0.646, 0.5116], ["H", "2i", 0.0498, 0.3647, 0.0359], ["H", "2i", 0.1224, 0.0889, 0.9435], ["H", "2i", 0.1476, 0.6504, 0.1222], ["H", "2i", 0.1932, 0.5711, 0.2488], ["H", "2i", 0.1789, 0.4953, 0.8822], ["H", "2i", 0.2047, 0.2964, 0.8396], ["H", "2i", 0.2524, 0.8989, 0.0213], ["H", "2i", 0.3225, 0.1227, 0.5201], ["H", "2i", 0.355, 0.3007, 0.6589], ["H", "2i", 0.3649, 0.628, 0.1641], ["H", "2i", 0.3587, 0.9912, 0.7068], ["H", "2i", 0.3867, 0.4487, 0.9215], ["H", "2i", 0.4063, 0.7236, 0.668], ["H", "2i", 0.4552, 0.4668, 0.2607], ["H", "2i", 0.5022, 0.2793, 0.5346], ["H", "2i", 0.5353, 0.8562, 0.1491], ["H", "2i", 0.4219, 0.9103, 0.289], ["C", "2i", 0.0311, 0.3088, 0.5362], ["C", "2i", 0.1916, 0.4105, 0.0494], ["C", "2i", 0.2262, 0.5738, 0.1522], ["C", "2i", 0.2292, 0.1307, 0.0253], ["C", "2i", 0.2438, 0.4122, 0.9148], ["C", "2i", 0.2824, 0.2962, 0.0936], ["C", "2i", 0.3049, 0.0224, 0.0694], ["C", "2i", 0.3674, 0.2489, 0.554], ["C", "2i", 0.418, 0.3446, 0.2018], ["C", "2i", 0.439, 0.0714, 0.1817], ["C", "2i", 0.4949, 0.2336, 0.2453], ["C", "2i", 0.4858, 0.0445, 0.768], ["O", "2i", 0.2959, 0.4983, 0.4968], ["S", "2i", 0.2275, 0.3293, 0.4613], ["Cl", "2i", 0.0691, 0.9659, 0.2971], ["Cl", "2i", 0.0811, 0.7417, 0.7781]], "relaxed_in": "r²SCAN+rVV10", "starting_structure": "a measured one from the Crystallography Open Database"}, "values": {"r²SCAN_gap_without_the_coupling_eV": 2.51, "r²SCAN_gap_with_the_coupling_eV": 2.5, "valence_top_at": "zone-boundary point k = (0, 0, 0.5)", "conduction_bottom_at": "zone-boundary point k = (0, 0.5, −0.5)", "valence_spin_splitting_meV": 0, "valence_spin_splitting_coefficient_α_eV_Å": 0, "conduction_spin_splitting_meV": 0, "conduction_spin_splitting_coefficient_α_eV_Å": 0}, "ground_state": {"method": "r²SCAN+rVV10", "program": "dft", "energy_above_hull_meV_per_atom": 117, "magnetic_order": "none"}, "notes_on_the_results": {"notes": ["Without the coupling, neither edge is a threefold level that lies clear of the other bands, so no split-off energy is given.", "The remaining notes are on the crystal's structure and ground state.", "Its volume ends 7% smaller than in the measured structure from which it began. The calculation leaves out thermal and zero-point expansion."]}, "run_times": {"this_property": ["r²SCAN single point, 2 runs (74 atoms): 15 s (18 k-points) and 39 s (60 k-points) on 16 vCPUs (Intel Xeon).", "r²SCAN single point with band energies, 3 runs (74 atoms, 18 k-points): from 24 s (bands at 15 k-points) to 97 s (bands at 78 k-points) on 16 vCPUs (Intel Xeon), summing to 2.5 min.", "r²SCAN+SOC single point with band energies (74 atoms, 18 k-points, with a search for the band edges over many further k-points): 54 s on 16 vCPUs (Intel Xeon).", "Together these used 69 vCPU-minutes."]}}